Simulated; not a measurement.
{"material": "amorphous SiO₂/largely crystalline HfO₂ with an oxide layer of 75% Dy and 25% Nb", "family": "dipole layers between amorphous silica and largely crystalline hafnia", "design": {"dopant": "Dy", "codopant": "Nb", "share": 25}, "added_cations_1e14_per_cm2": {"Dy": 5.44, "Nb": 1.81}, "method": "Learned potentials made this structure. NEP89 quenched the two films, and PET-MAD relaxed them, and then, with every mass set to 25 u, melted the middle of the stack at 5000 K, held it at 3200 K for 4.5 ps, cooled it to 1400 K in 9 ps and then to 100 K, and relaxed it. r²SCAN in our DFT code at 500 eV (PAW, Γ point, dipole correction) then relaxed it for up to 12 steps, towards 0.12 eV/Å. Atoms tagged 0 stayed where the potentials put them, and those tagged 2 moved as one body. The undoped stacks' and crystalline oxides' values were calculated beforehand in our DFT code, with the same PAW files. A threshold shift is the vacuum step of a blank, which is the same stack with a layer of HfO₂, less this stack's. The learned potential is poor for open 4f shells, so it melted Y in place of Dy, and only the DFT relaxation tells the two apart. There Dy is trivalent, with its 4f electrons held in the core, so their levels are left out of the gap.", "check_against_measurements": "This method missed its check: for six elements, differences between mean shifts were 0.32 V off, where 0.25 was allowed and predicting no change gives 0.44. That supports a large change's direction, and not its size. The other quantities are unchecked. Measured with Dy alone, in other stacks: about −0.25 V from a 1 nm cap, of which an unknown share reached the interface (Van Elshocht et al., Journal of Vacuum Science and Technology B 27, 209, 2009). No measured shift was compared for Nb.", "limits": "There is no silicon channel, gate metal or fixed charge, and the layer was put at the interface by hand. The potentials have no explicit long-range electrostatics. PET-MAD's energies favour large dipoles more than r²SCAN's do, so it probably exaggerates differences between layers. The slab's free faces can set its gap. The melt's height is fixed by an assumed volume for each oxide, which the added thickness mostly repeats.", "note": "This is one small glass. Its step scatters from glass to glass by 0.6 to 1.2 V, depending on the layer, so only the mean of many is a prediction. A state's shares are as our DFT code divides it among the atoms, and another division would give other shares.", "caution": "Some of these results are doubtful; see the notes after them.", "zero_of_the_shifts": "The blank only adds HfO₂ to HfO₂, which should shift nothing, yet its vacuum step lies 0.26 ± 0.05 V from that of the stack with no layer, for an unknown cause. So the zero of these shifts is unsure by about that much, and those from the blank were mostly more negative than the measured ones.", "threshold_shift_of_all_cells_V": {"mean": -0.32, "standard_error": 0.066, "cells": 128, "mean_from_the_stack_with_no_layer": -0.056}, "r2SCAN": {"vacuum_step_hafnia_less_silica_eV": -1.707, "slab_gap_eV": 3.459, "highest_filled_state_shares": {"O": 0.94, "Si": 0.02, "Hf": 0.03, "Dy": 0.01, "Nb": 0.0}, "lowest_empty_state_shares": {"O": 0.33, "Si": 0.0, "Hf": 0.03, "Dy": 0.02, "Nb": 0.62}, "threshold_shift_V": 0.245, "largest_force_left_eV_per_angstrom": 0.096, "dopants": {"Dy": {"effective_coordination_number": 5.24, "oxygen_bond_angstrom": 2.234, "share_of_its_oxygens_on_Si": 0.31, "share_of_its_oxygens_on_Hf": 0.72}, "Nb": {"effective_coordination_number": 5.23, "oxygen_bond_angstrom": 1.96, "share_of_its_oxygens_on_Si": 0.3, "share_of_its_oxygens_on_Hf": 0.5}}, "Si_O_Si_bridges": 41, "oxygens_on_one_Si": 14, "O_O_bonds": 0}, "structure_from_the_learned_potentials": {"cell_angstrom": [10.5, 10.5, 29.0], "elements": "O Si O O O O O O O O O O O Si Si Si O O Si Si O O O O Si Si O Si Si O Si O Si O O O O Si O Si Si O O O Si O O O O O Si O O O O O O O Si O Si O Si O O Si Si Si Si O O O Hf O O Hf Hf O O O O O O O O O O O O Hf O O O Hf O Hf O O O O O O Hf O Hf O O Hf Hf Hf O O Hf O O O Hf Hf O O O O Hf O Hf Hf O Hf O Hf O Hf O O Hf Hf O O O Hf O O O Hf Dy O Dy O Nb O O O O O Dy O Dy O O O Dy O O O Nb Dy", "tags": "0110011100010000110011011111000110010011100000101001011000011110001100111112112222211121222111121121222111221121222211221121212211222112221112121111111111111111111111", "positions_angstrom": [[9.02, 7.674, 5.95], [5.296, 3.777, 16.56], [5.91, 6.092, 10.415], [6.569, 7.898, 8.56], [5.704, 0.952, 7.602], [2.765, 9.174, 17.936], [9.76, 7.282, 12.84], [2.609, 1.716, 9.602], [7.184, 9.766, 6.012], [5.627, 4.313, 5.384], [6.888, 3.154, 7.269], [8.22, 5.218, 11.45], [9.786, 10.264, 5.91], [10.114, 6.482, 6.288], [3.222, 9.884, 6.23], [6.782, 3.162, 5.64], [10.429, 4.733, 12.494], [2.001, 3.709, 11.421], [4.653, 4.762, 6.65], [9.652, 3.538, 5.924], [6.282, 2.644, 15.88], [3.287, 7.695, 10.614], [3.261, 10.345, 7.782], [5.772, 2.671, 9.669], [6.66, 5.462, 11.739], [1.984, 7.879, 9.66], [1.821, 9.522, 9.656], [9.95, 8.025, 11.407], [9.175, 4.836, 8.546], [6.327, 1.685, 5.15], [5.993, 0.391, 6.078], [6.99, 9.983, 10.128], [3.702, 8.555, 11.936], [0.166, 2.249, 5.783], [3.303, 5.57, 6.225], [10.339, 9.56, 11.894], [5.41, 5.811, 7.616], [2.508, 6.942, 6.642], [4.686, 9.803, 11.478], [5.597, 2.59, 11.275], [7.756, 8.81, 9.294], [2.224, 7.022, 8.235], [3.272, 8.268, 6.15], [9.987, 6.098, 7.88], [8.67, 9.215, 6.44], [1.891, 0.118, 5.609], [8.643, 8.033, 10.421], [4.352, 3.371, 7.486], [6.448, 1.344, 11.93], [10.084, 5.055, 5.478], [0.534, 0.724, 6.312], [9.926, 4.288, 9.862], [1.067, 7.062, 5.931], [2.347, 9.064, 12.785], [6.044, 3.951, 12.019], [8.748, 9.251, 8.062], [8.274, 3.358, 5.069], [9.363, 3.619, 7.508], [5.638, 2.512, 8.075], [4.091, 2.236, 11.678], [6.283, 10.196, 11.59], [2.277, 5.771, 13.049], [9.405, 4.124, 11.382], [4.597, 10.316, 5.51], [0.81, 0.624, 7.942], [6.348, 6.304, 8.815], [2.591, 2.257, 11.13], [1.496, 4.424, 12.809], [2.168, 0.381, 8.832], [7.698, 5.417, 8.81], [6.973, 9.483, 12.832], [8.966, 2.656, 11.806], [8.786, 6.033, 14.196], [6.815, 6.301, 13.124], [6.925, 5.978, 19.51], [1.957, 0.707, 23.499], [2.15, 9.77, 19.793], [8.148, 0.35, 15.834], [3.706, 7.106, 23.93], [3.706, 9.913, 23.871], [7.204, 9.915, 23.879], [7.207, 1.856, 23.929], [3.706, 4.664, 23.876], [7.192, 8.895, 20.34], [3.414, 7.65, 15.8], [1.508, 3.54, 14.174], [8.946, 4.71, 21.923], [10.432, 9.004, 17.139], [8.955, 7.432, 22.115], [8.955, 0.71, 23.501], [5.454, 9.958, 21.918], [3.674, 3.441, 20.282], [8.558, 7.935, 18.288], [7.068, 6.706, 17.547], [0.311, 8.925, 20.204], [1.956, 5.958, 23.503], [10.432, 3.625, 20.116], [5.114, 3.251, 18.151], [8.945, 9.959, 21.917], [0.864, 9.394, 14.858], [7.204, 4.666, 23.884], [5.455, 4.71, 21.922], [5.457, 0.709, 23.503], [9.137, 0.554, 18.554], [5.46, 4.563, 19.784], [6.217, 0.262, 18.392], [3.706, 1.854, 23.929], [0.207, 3.295, 22.403], [10.254, 6.89, 17.527], [3.415, 2.064, 18.759], [1.954, 4.706, 21.921], [1.712, 6.474, 17.817], [3.708, 8.544, 22.4], [1.957, 2.179, 22.111], [5.456, 7.431, 22.118], [1.953, 9.955, 21.916], [3.557, 7.324, 17.769], [8.785, 5.029, 19.833], [0.204, 9.914, 23.869], [0.207, 7.106, 23.929], [3.965, 5.809, 19.127], [1.594, 1.1, 19.284], [0.207, 8.543, 22.399], [3.954, 0.468, 19.839], [7.206, 3.3, 22.406], [8.978, 9.431, 19.565], [7.208, 7.108, 23.931], [3.707, 3.295, 22.403], [0.541, 1.386, 16.48], [6.294, 0.741, 16.539], [0.208, 1.855, 23.928], [8.955, 5.96, 23.506], [5.458, 2.182, 22.117], [7.257, 3.565, 20.259], [2.309, 2.605, 15.689], [5.457, 5.959, 23.507], [8.956, 2.183, 22.115], [0.205, 4.664, 23.874], [1.931, 3.309, 17.863], [5.405, 9.494, 19.674], [5.527, 8.017, 18.082], [1.956, 7.429, 22.113], [5.334, 9.929, 15.463], [7.206, 8.548, 22.403], [1.842, 5.034, 19.594], [10.396, 6.209, 19.583], [8.178, 2.196, 13.683], [1.618, 1.219, 11.882], [0.946, 0.011, 13.102], [8.483, 4.139, 14.401], [9.972, 0.815, 14.052], [8.794, 5.353, 17.745], [7.653, 7.119, 15.585], [4.388, 7.689, 13.071], [6.078, 8.129, 14.222], [10.4, 6.463, 15.504], [3.156, 9.935, 15.821], [2.386, 0.977, 14.488], [3.687, 8.451, 20.267], [3.903, 3.803, 15.761], [1.74, 7.262, 14.337], [0.66, 7.397, 10.485], [5.852, 5.277, 16.807], [3.7, 1.3, 16.884], [10.031, 10.402, 15.983], [10.486, 2.197, 18.515]]}, "structure_after_r2SCAN": {"cell_angstrom": [10.5, 10.5, 29.0], "elements": "O Si O O O O O O O O O O O Si Si Si O O Si Si O O O O Si Si O Si Si O Si O Si O O O O Si O Si Si O O O Si O O O O O Si O O O O O O O Si O Si O Si O O Si Si Si Si O O O Hf O O Hf Hf O O O O O O O O O O O O Hf O O O Hf O Hf O O O O O O Hf O Hf O O Hf Hf Hf O O Hf O O O Hf Hf O O O O Hf O Hf Hf O Hf O Hf O Hf O O Hf Hf O O O Hf O O O Hf Dy O Dy O Nb O O O O O Dy O Dy O O O Dy O O O Nb Dy", "tags": "0110011100010000110011011111000110010011100000101001011000011110001100111112112222211121222111121121222111221121222211221121212211222112221112121111111111111111111111", "positions_angstrom": [[9.02, 7.674, 5.95], [5.284, 3.508, 16.165], [5.875, 6.069, 10.383], [6.569, 7.898, 8.56], [5.704, 0.952, 7.602], [2.656, 8.985, 17.504], [9.765, 7.184, 12.719], [2.673, 1.734, 9.51], [7.184, 9.766, 6.012], [5.627, 4.313, 5.384], [6.888, 3.154, 7.269], [8.137, 5.05, 11.5], [9.786, 10.264, 5.91], [10.114, 6.482, 6.288], [3.222, 9.884, 6.23], [6.782, 3.162, 5.64], [10.334, 4.625, 12.453], [1.886, 3.723, 11.184], [4.653, 4.762, 6.65], [9.652, 3.538, 5.924], [6.259, 2.397, 15.438], [3.296, 7.68, 10.587], [3.261, 10.345, 7.782], [5.692, 2.683, 9.668], [6.565, 5.392, 11.694], [1.996, 7.876, 9.641], [1.836, 9.522, 9.66], [9.927, 7.947, 11.296], [9.175, 4.836, 8.546], [6.327, 1.685, 5.15], [5.993, 0.391, 6.078], [7.011, 10.04, 10.031], [3.749, 8.56, 11.883], [0.166, 2.249, 5.783], [3.303, 5.57, 6.225], [10.324, 9.47, 11.743], [5.41, 5.811, 7.616], [2.508, 6.942, 6.642], [4.691, 9.828, 11.358], [5.432, 2.6, 11.255], [7.747, 8.812, 9.262], [2.224, 7.022, 8.235], [3.272, 8.268, 6.15], [9.987, 6.098, 7.88], [8.67, 9.215, 6.44], [1.891, 0.118, 5.609], [8.577, 7.965, 10.381], [4.352, 3.371, 7.486], [6.328, 1.376, 11.863], [10.084, 5.055, 5.478], [0.534, 0.724, 6.312], [9.882, 4.256, 9.862], [1.067, 7.062, 5.931], [2.402, 9.043, 12.746], [5.854, 3.955, 11.999], [8.748, 9.251, 8.062], [8.274, 3.358, 5.069], [9.363, 3.619, 7.508], [5.638, 2.512, 8.075], [3.94, 2.238, 11.696], [6.269, 10.247, 11.463], [2.219, 5.766, 12.784], [9.328, 3.958, 11.338], [4.597, 10.316, 5.51], [0.81, 0.624, 7.942], [6.348, 6.304, 8.815], [2.486, 2.259, 11.021], [1.456, 4.408, 12.602], [2.168, 0.381, 8.832], [7.698, 5.417, 8.81], [7.087, 9.63, 12.684], [8.914, 2.482, 11.697], [8.737, 5.722, 13.927], [6.785, 6.226, 13.053], [6.828, 5.689, 19.17], [1.827, 0.368, 23.057], [2.008, 9.506, 19.346], [7.948, 0.063, 15.506], [3.576, 6.767, 23.488], [3.576, 9.574, 23.429], [7.075, 9.576, 23.437], [7.078, 1.518, 23.487], [3.577, 4.325, 23.434], [7.072, 8.6, 19.925], [3.154, 7.39, 15.472], [1.533, 3.458, 13.91], [8.817, 4.372, 21.481], [10.296, 8.655, 16.774], [8.826, 7.093, 21.673], [8.826, 0.371, 23.059], [5.325, 9.62, 21.475], [3.582, 3.145, 19.852], [8.467, 7.624, 18.033], [6.967, 6.457, 17.216], [0.154, 8.667, 19.753], [1.827, 5.619, 23.061], [10.361, 3.318, 19.746], [5.093, 2.899, 17.73], [8.816, 9.62, 21.475], [0.748, 9.308, 14.624], [7.074, 4.327, 23.442], [5.326, 4.371, 21.48], [5.328, 0.37, 23.06], [9.161, 0.234, 17.904], [5.372, 4.263, 19.344], [6.243, -0.007, 18.112], [3.576, 1.515, 23.487], [0.077, 2.956, 21.961], [10.142, 6.606, 17.21], [3.324, 1.767, 18.372], [1.824, 4.367, 21.478], [1.599, 6.261, 17.552], [3.578, 8.205, 21.958], [1.827, 1.841, 21.669], [5.327, 7.092, 21.675], [1.824, 9.616, 21.474], [3.415, 7.096, 17.398], [8.679, 4.732, 19.434], [0.074, 9.575, 23.426], [0.078, 6.767, 23.487], [3.893, 5.495, 18.668], [1.484, 0.86, 18.887], [0.077, 8.204, 21.957], [3.831, 0.173, 19.44], [7.077, 2.961, 21.964], [8.837, 9.205, 19.14], [7.078, 6.769, 23.489], [3.577, 2.956, 21.961], [0.53, 1.139, 16.145], [6.103, 0.549, 16.273], [0.078, 1.516, 23.486], [8.825, 5.621, 23.064], [5.329, 1.843, 21.675], [7.148, 3.233, 19.82], [2.272, 2.431, 15.373], [5.328, 5.62, 23.065], [8.827, 1.844, 21.673], [0.076, 4.325, 23.432], [1.871, 3.073, 17.478], [5.29, 9.205, 19.274], [5.416, 7.767, 17.674], [1.827, 7.09, 21.671], [5.249, 9.671, 15.233], [7.076, 8.21, 21.961], [1.767, 4.746, 19.207], [10.294, 5.893, 19.257], [7.998, 1.916, 13.543], [1.44, 1.232, 11.674], [0.862, -0.007, 12.942], [8.375, 3.873, 14.244], [9.868, 0.717, 13.882], [8.705, 5.057, 17.392], [7.719, 6.929, 15.383], [4.587, 7.756, 12.947], [6.33, 8.159, 14.022], [10.341, 6.103, 15.228], [3.074, 9.666, 15.366], [2.327, 0.851, 14.158], [3.534, 8.142, 19.802], [3.892, 3.568, 15.386], [1.424, 7.156, 14.078], [0.645, 7.35, 10.387], [5.845, 4.982, 16.474], [3.708, 1.036, 16.503], [9.864, 10.203, 15.811], [10.414, 1.991, 18.081]]}, "notes_on_the_results": {"known_limit": "Where our DFT code holds a lanthanide's 4f shell in the core, it uses pslibrary's PAW files with an added f projector. That projector was set by agreement with VASP, so a repeat in VASP isn't wholly independent. "}, "run_times": ["melt and quench of 2 cells with the learned potential PET-MAD, 64 runs (166 atoms): 2,020 to 5,031 s each on 4 vCPUs (AMD EPYC, Intel Xeon).", "r²SCAN relaxation in our DFT code, 128 runs (166 atoms): 117 to 952 s each on 16 vCPUs (AMD EPYC, Intel Xeon).", "HSE06 single point in our DFT code, 4 runs (166 atoms): 514 to 1,185 s each on 16 vCPUs (AMD EPYC, Intel Xeon)."]}